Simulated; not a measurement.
{"formula": "YAg2CuF8", "space_group": "P-1", "property": "surface energy and work function", "of": {"face": "(0 1 1)", "terminations": ["F, with Cu at 0.40 Å beneath it as cut", "AgF, with F at 0.15 Å beneath it as cut"]}, "method": {"name": "r²SCAN on a slab", "program": "dft", "known_error": "In our r²SCAN tests on four faces of Fe and Ni, work functions were 0.25 to 1.0 eV too low, and Fe's mean surface energy matched measurement; other magnets' are untested."}, "notes": ["The slab was started in the crystal's magnetic order, and no other was tried at the face.", "The surface stress is rough: in our test on one face of a metal, it went from 0.8 to 1.9 N/m with the mesh and the thickness.", "The moments are sizes, for each element's outermost atoms, however deep those lie. Each is within a sphere whose radius is about 0.4 of its atom's shortest bond, so a change in that bond at the face changes the value by that alone.", "The cut breaks 5.5 Ag–F (2.23 Å), 2.8 Cu–F (1.92 Å) and 2.8 Y–F (2.32 Å) bonds per nm², besides 5.5 Ag–F (2.62 to 2.73 Å) contacts, for the two new faces together.", "The slab's two sides differ, so its energy and stress are their means, and any pair of numbers is in the order of the terminations.", "The slab is bare and stoichiometric. A learned potential (PET-OMat) chose its cut and starting positions, from which r²SCAN relaxed it, with its middle held. A reconstruction may have been missed, and no other thickness was tried.", "The remaining notes are on the crystal's structure and ground state.", "Without a U, r²SCAN can turn an insulating oxide or halide with moments into a metal.", "r²SCAN can give a metal moments that are too large, or that the real one lacks, and can choose the wrong order."], "caution": "Some of these results are doubtful; see the notes after them.", "structure": {"cell": {"a": 3.895, "b": 5.316, "c": 7.86, "alpha": 87.85, "beta": 89.47, "gamma": 87.26}, "sites": [["Ag", "2i", 0.4775, 0.4789, 0.2683], ["Y", "1a", 0, 0, 0], ["Cu", "1b", 0, 0, 0.5], ["F", "2i", 0.02, 0.1332, 0.277], ["F", "2i", 0.0216, 0.3374, 0.8281], ["F", "2i", 0.3764, 0.761, 0.4673], ["F", "2i", 0.4995, 0.7859, 0.9454]], "relaxed_in": "r²SCAN", "starting_structure": "a calculated one from the Alexandria database", "slab": {"atoms": 36, "thickness_A": 13.4, "surface_cell": {"a": 3.9, "b": 9.32, "gamma": 88.9}}}, "values": {"mean_surface_energy_J_per_m2": 0.4, "work_function_eV": [6.9, 6.56], "mean_tensile_surface_stress_averaged_over_directions_N_per_m": 1.0, "outer_atoms_move_out_from_slab_middle_A": [{"F": -0.81}, {"Ag": -0.05, "F": -0.07}], "moment_within_spheres_of_topmost_atoms_μB": [{"Cu": 0.74, "Ag": 0.29}, {"Cu": 0.73, "Ag": 0.14}], "their_moment_within_spheres_in_the_crystal_μB": [{"Cu": 0.71, "Ag": 0.31}, {"Cu": 0.71, "Ag": 0.31}]}, "ground_state": {"method": "r²SCAN", "program": "dft", "energy_above_hull_meV_per_atom": 68, "magnetic_order": "ferrimagnetic"}, "notes_on_the_results": {"notes": ["Relaxing forms new Cu–F bonds of 1.97 Å in place of severed ones.", "The atoms of so soft a crystal can stay where the learned potential left them, with forces under the limit, so the outer atoms' moves are unsure.", "Another cut of this face gives 0.41 J/m².", "The remaining notes are on the crystal's structure and ground state.", "The ground state's Fermi level lies about 0.2 eV below a gap of about 1.1 eV, with 1 hole between them for every 12 atoms."]}, "run_times": {"this_property": ["The learned potential PET-OMat, first guess at the structure, which DFT may not use (12 atoms): 9 s on 4 vCPUs (Intel Xeon).", "The learned potential PET-OMat, screening and relaxations of candidate slabs, 3 runs (at most 96 atoms): from 2.3 min (1 face) to 7.6 min (13 faces) on 16 vCPUs, summing to 13 min.", "r²SCAN relaxation in a fixed cell, 6 runs (spin-polarised, cell with vacuum): from 4.8 min (48 atoms, 30 k-points, 7 steps) to 13 min (48 atoms, 36 k-points, 13 steps) on 16 vCPUs (Intel Xeon), summing to 49 min.", "r²SCAN single point, 10 runs (spin-polarised): from 1.7 min (12 atoms, 1,323 k-points) to 8.0 min (48 atoms, 81 k-points, cell with vacuum) on 16 vCPUs (Intel Xeon), summing to 45 min.", "Together these used 29 vCPU-hours.", "These runs were for 6 cuts of its faces together."]}}